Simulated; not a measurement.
{"formula": "NiGeO3", "space_group": "R-3", "property": "relaxed structure and formation energy", "method": {"name": "r²SCAN+U (U = 2.4 eV on Ni)", "program": "dft", "known_error": "On oxides and halides with a U in our tests, it missed measured formation enthalpies by 0.03 eV per atom and volumes by 1% on average. Its competing phases and elements may have used any of our builds. Put on one zero, their energies agreed within 0.13 meV per atom in nine of ten, but about one magnetic run in fifty ended in another state."}, "notes": ["A learned potential took the relaxation's first steps, and DFT finished it. No distortion of lower symmetry was looked for, except any that an order of spins or orbitals brings, so the crystal may be unstable against one.", "The hull is built from a list of measured and predicted phases of these elements, in the same method. Most of those were relaxed by a learned potential and then loosely by DFT, which in a few left the potential's cell as it was.", "The energies of the metals with a U, and of O₂, F₂ and Cl₂, each have a shift that is fitted to measured formation enthalpies.", "The formation energy is relative to Ni's fitted energy, diamond Ge and O₂'s fitted energy.", "Its gap is called direct or indirect in the zone of the magnetic cell, which is twice as large as the crystal's primitive cell and folds its bands.", "In our tests on oxides of divalent Mn or Ni, the gap in r²SCAN with a U was mostly too narrow, by up to 1.8 eV.", "r²SCAN+U can choose the wrong magnetic order, or give one to a crystal that really has none."], "structure": {"cell": {"a": 4.929, "c": 13.738}, "sites": [["Ni", "6c", 0, 0, 0.1448], ["Ge", "6c", 0, 0, 0.3469], ["O", "18f", 0.0185, 0.3736, 0.9231]], "relaxed_in": "r²SCAN+U (U = 2.4 eV on Ni)", "before_relaxation": {"source": "a calculated one from the Alexandria database", "space_group": "R-3", "cell": {"a": 4.991, "c": 13.863}, "sites": [["Ni", "6c", 0, 0, 0.1446], ["Ge", "6c", 0, 0, 0.3474], ["O", "18f", 0.0192, 0.3737, 0.9226]]}}, "values": {"formation_energy_eV_per_atom": -1.661, "energy_above_hull_meV_per_atom": 25, "band_gap_eV": 3.7, "gap_is_direct": false, "least_direct_gap_eV": 3.8, "density_g_per_cm3": 6.18, "volume_Å3_per_atom": 9.63, "magnetic_order": "antiferromagnetic", "kind_of_order_is_decided_in_this_method": true, "net_moment_μB_per_formula_unit": 0.0, "dimensions_of_bonding": 3, "is_polar": false, "nearest_neighbours_Å": {"Ge–O": 1.86, "Ni–O": 2.02}, "neighbours": {"Ni": "6 O (3 at 2.02 and 3 at 2.15 Å) [NiO₆ octahedron, angles 75 to 100°]", "Ge": "6 O (3 at 1.86 and 3 at 1.95 Å) [GeO₆ octahedron, angles 82 to 100°]", "O": "2 Ge at 1.86 and 1.95 Å and 2 Ni at 2.02 and 2.15 Å"}, "shortest_distances_of_other_pairs_Å": {"Ni–Ge": 2.78, "Ge–Ge": 2.87, "Ni–Ni": 2.91}, "lowest_mixture_of_other_formulas": [{"formula": "Ni2GeO4", "space_group": "Fd-3m", "share_of_atoms": 0.7, "formation_energy_eV_per_atom": -1.587, "structure_is_from": "the Materials Project"}, {"formula": "GeO2", "space_group": "P4_2/mnm", "share_of_atoms": 0.3, "formation_energy_eV_per_atom": -1.917, "structure_is_from": "the Materials Project"}], "energy_above_that_mixture_meV_per_atom": 25}, "notes_on_the_results": {"notes": ["Through its 6 O, Ni shares a face with 1 Ge, edges with 3 Ni, and corners with 9 Ge. Through its 6 O, Ge shares a face with 1 Ni, edges with 3 Ge, and corners with 9 Ni.", "Another structure of this formula, one built by analogy in space group C2/c, lies 2 meV per atom above the crystal, which counts as a tie, and its volume is about 11% larger.", "The relaxed crystal is itself among the listed phases, one built by analogy with a form of MnGeO₃.", "Occupations of the d shells' natural orbitals, out of 1 for each spin, with U = 2.4 eV on Ni: Ni, majority 1.00 × 5 and minority 1.00 × 3, 0.14 × 2."]}, "run_times": {"relaxation_and_ground_state": ["The learned potential PET-OMat, first guess at the structure, which DFT may not use (10 atoms): 12 s on 4 vCPUs (AMD EPYC).", "r²SCAN+U single point, 9 runs: from 6 s (10 atoms, 100 k-points, light settings) to 16 s (10 atoms, 432 k-points, spin-polarised) on 4 vCPUs, summing to 89 s.", "r²SCAN+U single point, 5 runs (20 atoms, spin-polarised): from 6 s (64 k-points, light settings) to 11 s (256 k-points) on 16 vCPUs (AMD EPYC), summing to 40 s.", "r²SCAN+U relaxation (10 atoms, 100 k-points, spin-polarised, 6 steps): 12 s on 4 vCPUs (Intel Xeon 6975P-C).", "r²SCAN+U single point with band energies, 2 runs (20 atoms, 256 k-points, spin-polarised): 26 s (bands at 18 k-points) and 48 s (bands at 69 k-points) on 4 vCPUs.", "Together these used 23 vCPU-minutes."]}}